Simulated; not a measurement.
{"formula": "Na2USe4", "space_group": "Cmmm", "property": "refractive index and optical absorption", "method": {"name": "r²SCAN+rVV10 by independent particles, moved to HSE06's gap, without excitons, local fields, phonons or spin–orbit coupling", "program": "dft", "known_error": "In our tests on 54 crystals with direct gaps over 1.2 eV, it missed the refractive index measured below the gap by 3% on average, while Abbe numbers were about a quarter too high, and absorption near the edge was often only half the measured."}, "notes": ["The onsets share the error of HSE06's gap. In our three tests on gaps that end in an empty f level, HSE06 without spin–orbit coupling lay 0 to 1.1 eV above the measured optical gap.", "Coordinates of k are in the reciprocal axes of the conventional cell.", "The remaining notes are on the crystal's structure and ground state.", "The ground state's two gaps alone don't show whether spin–orbit coupling has inverted the bands.", "With spin–orbit coupling a gap in r²SCAN+rVV10 is usually too narrow, unless the bands are inverted, so it needn't be nearer the real one than the gap without."], "caution": "Some of these results are doubtful; see the notes after them.", "values": {"refractive_index_at_long_wavelengths": 2.54, "electronic_permittivity": 6.44, "refractive_index_at_589_nm": 2.68, "refractive_index_at_589_nm_by_polarisation": {"along a": 2.58, "along b": 3.2, "along c": 2.18}, "birefringence_at_long_wavelengths": 0.552, "birefringence_at_589_nm": 1.016, "abbe_number": null, "onset_of_direct_absorption_at_1_per_μm_eV": 1.6, "onset_above_band_gap_eV": 0.4, "onset_of_direct_absorption_at_10_per_μm_eV": 1.78, "direct_absorption_at_589_nm_per_μm": 7.8, "efficiency_of_an_ideal_solar_cell_0.5_μm_thick_by_direct_absorption_percent": 21.3}, "structure": {"cell": {"a": 8.166, "b": 11.856, "c": 4.182}, "sites": [["Na", "4e", 0.25, 0.25, 0], ["U", "2c", 0.5, 0, 0.5], ["Se", "4g", 0.2819, 0, 0], ["Se", "4j", 0, 0.2802, 0.5]], "relaxed_in": "r²SCAN+rVV10", "starting_structure": "a calculated one from the Alexandria database"}, "ground_state": {"method": "r²SCAN+rVV10", "program": "dft", "energy_above_hull_meV_per_atom": 132, "magnetic_order": "none"}, "notes_on_the_results": {"notes": ["Every transition is moved up by 0.88 eV, which makes the least direct gap 1.54 eV, as in HSE06. The band gap in HSE06 is 1.20 eV, and without phonons nothing is absorbed between the two.", "The transition across r²SCAN+rVV10's least direct gap, at the zone-boundary point k = (0, 1, 0), is weak: its Kane energy 2|p|²/m is 0.01 eV, as a mean over polarisations (0.04 along a, 0.00 along b and 0.00 along c). No transition at that point up to 3.0 eV higher has a mean Kane energy of 1 eV.", "Some polarisation reaches 1 per μm at 1.59 eV, and at 1.75 eV all of them do, a spread of 0.17 eV. By axis, it is first reached at 1.75 eV along a, 1.71 eV along b and 1.59 eV along c.", "Up to 9 eV, the mean ε₂, smoothed by 0.1 eV, has 6 peaks, of which the lowest in energy and the most prominent are 3.7 at 1.9 eV, 5.9 at 2.7 eV, 6.3 at 4.7 eV and 5.8 at 5.5 eV.", "Light of 589 nm lies above the direct gap, so the index there is the real part of a complex one, which we haven't tested and which can change fast with the wavelength. The mean index rises by 0.5286 from 656 to 486 nm, for an Abbe number of 3.2, which doesn't count, since the crystal absorbs at or near those wavelengths.", "Sunlight (AM1.5G) offers 40.0 mA/cm² above the band gap of 1.20 eV, of which a film 500 nm thick on a mirror, with no reflection at its front, absorbs 25.9 by direct transitions. With only the radiative loss of a perfect absorber with that gap, a film's efficiency would be 21.3%. With so indirect a gap a real film also absorbs with a phonon's help, as silicon does, and could be far more efficient. That is as uncertain as the absorption near the edge.", "The shift exceeds the gap that it corrects, so the strength of the absorption near the edge is uncertain. With an empty 5f shell, the real absorption can begin far under HSE06's gap. UO₃'s begins about 1 eV under it (Wei et al., Chem. Sci. 16, 6744, 2025), and uranyl salts absorb from 2.5 eV (Skrodzki et al., Sci. Rep. 8, 11629, 2018), though our HSE06 gives UO₂F₂ a gap of 5.0 eV. If p, d or f levels of uranium form a band edge, spin–orbit coupling mixes them, which can brighten a weak or forbidden transition, though not one that parity forbids, and can shrink the spread between polarisations. r²SCAN+rVV10 misplaces the f levels of uranium, so the transitions from or to them are unreliable.", "Spin–orbit coupling, which is left out, narrows the least direct gap by 0.30 eV, and may move the onsets by as much. The absorption at 589 nm could then be much stronger. A solar cell's efficiency could be far from this one.", "The remaining notes are on the crystal's structure and ground state.", "At its size, the gap in r²SCAN+rVV10 is typically 20 to 40% too narrow, by our tests, and can be under half the real one."]}, "run_times": {"this_property": ["HSE06 single point with band energies (7 atoms, 105 k-points, bands at 5 k-points): 60 s on 16 vCPUs (AMD EPYC).", "r²SCAN+rVV10 single point with independent-particle optics (7 atoms, 144 k-points, 72-point k-mesh for the optics, 97 bands, k·p interpolation between the k-points): 70 s on 4 vCPUs (Intel Xeon).", "r²SCAN+rVV10 single point with independent-particle optics (7 atoms, 144 k-points, 1 k-point for the optics, 24 empty bands): 47 s on 4 vCPUs (Intel Xeon).", "Together these used 24 vCPU-minutes."]}}